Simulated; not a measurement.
{"formula": "Sr3Zr2O7", "space_group": "I4/mmm", "property": "Seebeck coefficient against doping and temperature", "of": {"carriers": "holes"}, "method": {"name": "Boltzmann equation at a constant relaxation time, on r²SCAN's bands with spin–orbit coupling", "program": "The DFT code and BoltzTraP2 26.3.1", "known_error": "In our only tests with gaps over 1 eV in r²SCAN, on three oxides and TiCoSb, whose gaps reach 2.2 eV, it fell short of all 14 measured coefficients, typically by a third. Our checks add no k-points between the lines that a note describes, so a value can occasionally be off by several times what they show, above all where many bands cross near an edge, as in a supercell."}, "notes": ["Each mass is that of one parabolic band with as many holes and the same conductivity or Seebeck coefficient.", "The values without an axis are for grains of all orientations side by side.", "While one sign of carrier conducts, the coefficient depends on how the relaxation time changes with energy, and not on its length. The second set of values has scattering in proportion to the density of states, which in doped crystals missed measurements by more, nearly always falling short, and sometimes had the wrong sign.", "Doping only moves the Fermi level in the static crystal's bands, which is crude at 10²¹ per cm³. Phonon drag and polarons are left out, and whether the crystal can be so doped or so heated isn't calculated.", "The remaining notes are on the crystal's structure and ground state.", "The gap in r²SCAN is typically 20 to 30% too narrow, by our tests."], "caution": "Some of these results are doubtful; see the notes after them.", "values": {"net_doping_per_cm3": [1e+18, 1e+19, 1e+20, 1e+21], "seebeck_coefficient_microvolt_per_K": {"300 K": [623, 425, 233, 101], "600 K": [749, 551, 356, 184], "900 K": [820, 622, 425, 238]}, "seebeck_coefficient_with_scattering_by_density_of_states_microvolt_per_K": {"300 K": [563, 365, 172, 15], "600 K": [663, 465, 269, 96], "900 K": [733, 535, 338, 155]}, "seebeck_coefficient_by_axis_microvolt_per_K": {"a": {"300 K": [633, 436, 245, 114], "600 K": [758, 560, 365, 188], "900 K": [828, 629, 432, 244]}, "c": {"300 K": [612, 414, 220, 81], "600 K": [737, 539, 344, 179], "900 K": [810, 611, 414, 229]}}, "conductivity_over_relaxation_time_1e18_per_ohm_m_s": {"300 K": [0.015, 0.15, 1.4, 9.2], "600 K": [0.0096, 0.095, 0.93, 7.9], "900 K": [0.0073, 0.073, 0.72, 6.7]}, "conductivity_over_relaxation_time_by_axis_1e18_per_ohm_m_s": {"a": {"300 K": [0.011, 0.11, 1.1, 8.1], "600 K": [0.008, 0.08, 0.78, 6.9], "900 K": [0.0063, 0.063, 0.63, 5.8]}, "c": {"300 K": [0.022, 0.22, 2.1, 11], "600 K": [0.013, 0.13, 1.2, 9.9], "900 K": [0.0093, 0.093, 0.92, 8.3]}}, "fermi_level_below_the_valence_band_top_eV": {"300 K": [-0.13, -0.07, 0.0, 0.09], "600 K": [-0.32, -0.21, -0.08, 0.05], "900 K": [-0.55, -0.37, -0.19, 0.0]}, "conductivity_mass_in_electron_masses": {"300 K": [1.9, 1.9, 2.0, 3.1], "600 K": [2.9, 3.0, 3.0, 3.6], "900 K": [3.8, 3.9, 3.9, 4.2]}, "seebeck_mass_in_electron_masses": {"300 K": [2.7, 2.7, 2.7, 3.6], "600 K": [3.6, 3.6, 3.7, 4.2], "900 K": [4.2, 4.2, 4.2, 4.4]}, "highest_power_factor_over_relaxation_time_1e10_W_per_m_K2_s": {"300 K": 9.3, "600 K": 27, "900 K": 38}, "doping_at_that_power_factor_per_cm3": {"300 K": 1e+21, "600 K": 1e+21, "900 K": 1e+21}, "seebeck_coefficient_at_that_power_factor_microvolt_per_K": {"300 K": 101, "600 K": 184, "900 K": 238}, "gap_of_these_bands_eV": 3.79}, "structure": {"cell": {"a": 4.138, "c": 20.958}, "sites": [["Sr", "2a", 0, 0, 0], ["Sr", "4e", 0, 0, 0.1863], ["Zr", "4e", 0, 0, 0.3999], ["O", "2b", 0, 0, 0.5], ["O", "4e", 0, 0, 0.3007], ["O", "8g", 0, 0.5, 0.0982]], "relaxed_in": "r²SCAN", "starting_structure": "a calculated one from the Materials Project"}, "ground_state": {"method": "r²SCAN", "program": "dft", "energy_above_hull_meV_per_atom": 37, "magnetic_order": "none"}, "notes_on_the_results": {"notes": ["The bands have a gap of 3.79 eV, against a gap of 3.79 eV without spin–orbit coupling.", "Within 0.3 eV of their top, the valence bands have maxima at the zone-boundary point k = (0.5, 0.5, 0) (2 valleys) and at Γ (one valley, 0.18 eV lower). Here k is in the reciprocal axes of the conventional cell. Valleys with a barrier of under 15 meV between them count as one. Where two bands cross, the interpolation can make the crossing look like a valley.", "The sums count the calculated bands' states within 1.2 eV of the band edges, with BoltzTraP2's limit on the Fermi function's argument (fd._FD_XMAX) set to 60. For the second set, our script finds the mean squared velocity at each energy in bins of 0.005 meV, on up to eight randomly shifted k-meshes.", "BoltzTraP2 interpolated the bands from 294 k-points that symmetry leaves distinct, and misses further points near the edges by about 1 meV. The crystal's lattice planes lie up to 10.5 Å apart, so each k-point near a band edge was put on a line of 12 across the zone, at right angles to those planes. As a check, the sums were repeated with lines of half as many, and with a Fourier series that is smoother from one line to the next, each time with other random shifts. That changes the given tables of Seebeck coefficients and conductivities by 3% or less, with a coefficient's size taken as at least 86 μV/K and at most 500.", "The highest power factor is sought among the dopings of 10¹⁷ to 10²¹ per cm³ that give the coefficient the carriers' own sign, and leave the Fermi level within 0.5 eV of the gap. At 300, 600 and 900 K it is still rising at one of those limits.", "The remaining notes are on the crystal's structure and ground state.", "Another structure of this formula, one built by analogy in space group Ccce, lies 21 meV per atom below the crystal."]}, "run_times": {"this_property": ["r²SCAN+SOC single point with band energies, 3 runs (12 atoms, 64 k-points): from 10 s (bands at 30 k-points) to 23 s (bands at 91 k-points) on 16 vCPUs (AMD EPYC), summing to 52 s.", "r²SCAN+SOC single point with band energies (12 atoms, 64 k-points, bands at 156 k-points): 1.7 min on 4 vCPUs (Intel Xeon).", "BoltzTraP2, band interpolation and Boltzmann transport, 3 runs (12 atoms, 16 bands): from 23 s to 25 s (both of those: 294 irreducible k-points) on 4 vCPUs (AMD EPYC), summing to 73 s.", "BoltzTraP2, band interpolation and search for valleys (12 atoms, 16 bands, 144 irreducible k-points): 5 s on 4 vCPUs (AMD EPYC).", "Together these used 26 vCPU-minutes."]}}